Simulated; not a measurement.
{"material": "Tl(0001) on YVO₄(110) (zircon structure)", "family": "metal films on oxides and halides", "design": {"metal": "Tl(0001)", "substrate": "YVO4(110)"}, "interface": "Tl(0001) on YVO₄(110) (zircon structure)", "metal_structure": "hcp", "model": "A clean film on a clean face, at 0 K. It is strained to a common cell with at least six of its atoms to a layer, and never to a smaller one or a multiple of that, even where the two lattices match, so it usually meets the face at many different sites. The work of adhesion is the work to part them, or twice the metal's surface energy if that is less. The contact angle follows from it by the Young–Dupré equation.", "method": "r²SCAN+rVV10 with PAW at 450 eV, in the DFT code. The learned potential PET-MAD searched for the face's reconstruction and the film's placing, and DFT relaxed the lowest that it found, with the ceramic's lower half held and the film's outer layers rigid. There is no dipole correction. Each material's crystal and surface energy, and an insulator's band edges, were calculated once beforehand, and aren't among this design's timed runs.", "check_against_measurements": {"summary": "The work of adhesion was compared with published wetting, mostly read at second hand (Harding 1970, Ogino 1973, Li 1992, Gladkikh 2015, and others). Nearly all is of liquid drops, whose works were divided by 0.78, the median ratio of the liquids' measured tensions to the calculated surface energies. On 46 pairs, changes were 0.73 J/m² off, against 0.84 for predicting none, but changes of substrate alone were no better than predicting none, and Fe, Co and Ni on silica came out about 1 J/m² too low. So the least change is supported only for a change of metal. A single contact angle, fitted to all pairs, does better, at 0.60. Pairs that reacted in the laboratory were left out, though some are allowed here, such as Ti on MgO. The angle was not scored, and the height and the barrier are unchecked. Three pairs that were found later, on Y₂O₃ and BaTiO₃, were missed by 0.4 to 0.6 J/m², and leave those figures nearly as they are. Only 16 of the listed crystals were compared, so the rest are unchecked, as are films of Sb, Bi and compounds.", "properties": {"work of adhesion": {"bar": "missed, with an error in a change of 0.73 J/m² where at most 0.45 was allowed, and 73% of signs right where 80% were needed", "least_change_taken_as_resolved": "0.8 J/m²"}}, "failed": {"a work of adhesion's change between two substrates": "an error in a change of 0.68 J/m², against a bar of 0.45 and 0.60 for predicting no change"}}, "known_limit": "The work to part is the strained film's, while the metal's surface energy is the unstrained one. The contact angle, the cap on the work of adhesion and any interface energy therefore mix the two, and may be biased where the strain changes the film's area by over 5%, as it does in this cell. The size of that bias wasn't calculated.", "warnings": ["To fit the cell, the film is strained by over 7% in one direction, far more than a thick film would hold. The work to part is that strained film's, while the metal's surface energy, which sets the contact angle and caps the work of adhesion, is the unstrained one.", "A barrier below about 1 eV may be no barrier at all, since r²SCAN's Fermi level stops near its own conduction edge, which lies up to 0.8 eV below HSE06's.", "There is no Hubbard U, and no spin unless the metal is a magnet, so electrons that pass to the oxide's cations are poorly described."], "work_of_adhesion_J_per_m2": 0.4, "work_to_part_J_per_m2": 0.4, "work_to_part_before_sides_relax_J_per_m2": 0.44, "work_to_part_by_PET_MAD_J_per_m2": 0.33, "given_back_as_sides_relax_J_per_m2": {"film": 0.01, "ceramic": 0.03}, "contact_angle_degrees": 99, "metal_surface_energy_J_per_m2": 0.47, "ceramic_surface_energy_mean_of_both_faces_J_per_m2": 1.07, "first_layer_above_highest_ceramic_atom_angstrom": 2.51, "first_layer_to_nearest_ceramic_atom": {"Tl–O": {"least_angstrom": 2.69, "mean_angstrom": 3.03, "film_atoms": 11, "film_atoms_near_the_least": 6, "near_means_within_angstrom": 0.35}, "Tl–Y": {"least_angstrom": 3.83, "mean_angstrom": 4.27, "film_atoms": 11, "film_atoms_near_the_least": 4, "near_means_within_angstrom": 0.35}, "Tl–V": {"least_angstrom": 3.61, "mean_angstrom": 4.08, "film_atoms": 11, "film_atoms_near_the_least": 5, "near_means_within_angstrom": 0.35}}, "in_the_top_angstrom_of_a_cell_of_the_bare_face": "2 O and 1 V", "area_angstrom2": 126.0, "film_principal_strains": [0.0971, -0.0094], "angle_as_laid_between_film_shortest_in_plane_bond_and_face_shortest_repeat_degrees": 7.8, "k_mesh": [3, 2, 1], "electron_barrier_with_HSE06_edges_eV": 0.31, "ceramic_HSE06_gap_on_its_mesh_eV": 4.5, "barrier_range_over_the_middle_atoms_eV": 0.23, "barrier_definition": "The bulk's HSE06 conduction edge, lined up on the electrostatic potential at the slab's middle atoms, less the slab's r²SCAN+rVV10 Fermi level. The range is the span of those atoms' line-ups. That span is between single sites of a thin, relaxed slab, and isn't the mean's error. In 173 test designs the innermost atoms alone moved the mean by at most about 0.25 eV.", "bulk_HSE06_and_r2SCAN_edges_seconds_on_16_CPUs": 278, "crystals": ["YVO₄ is indexed in I41/amd, with a = 7.105 Å, c = 6.272 Å, as DFT relaxed it. It started from the Crystallography Open Database's entry 9009764, which PET-MAD relaxed first."], "structure_relaxed_by_PET_MAD": {"cell_angstrom": [[-8.523, 5.32, 0.0], [-6.642, -10.641, 0.0], [0.0, 0.0, 31.414]], "elements": ["O", "O", "O", "O", "O", "O", "O", "O", "Y", "Y", "Y", "Y", "V", "V", "V", "V", "O", "O", "O", "O", "O", "O", "O", "O", "O", "O", "O", "O", "O", "O", "O", "O", "Y", "Y", "Y", "Y", "V", "V", "V", "V", "O", "O", "O", "O", "O", "O", "O", "O", "O", "O", "O", "O", "O", "O", "O", "O", "Y", "Y", "Y", "Y", "V", "V", "V", "V", "O", "O", "O", "O", "O", "O", "O", "O", "O", "O", "O", "O", "O", "O", "O", "O", "Y", "Y", "Y", "Y", "V", "V", "V", "V", "O", "O", "O", "O", "O", "O", "O", "O", "Tl", "Tl", "Tl", "Tl", "Tl", "Tl", "Tl", "Tl", "Tl", "Tl", "Tl", "Tl", "Tl", "Tl", "Tl", "Tl", "Tl", "Tl", "Tl", "Tl", "Tl", "Tl", "Tl", "Tl", "Tl", "Tl", "Tl", "Tl", "Tl", "Tl", "Tl", "Tl", "Tl", "Tl", "Tl", "Tl", "Tl", "Tl", "Tl", "Tl", "Tl", "Tl", "Tl", "Tl"], "positions_angstrom": [[-6.264, -3.868, 5.5], [-8.865, 1.452, 5.5], [-2.943, 1.452, 5.5], [-12.186, -3.868, 5.5], [-8.904, -1.449, 5.501], [-2.982, -1.449, 5.501], [-12.225, -6.769, 5.501], [-6.303, -6.769, 5.501], [-10.546, -2.659, 6.578], [-4.623, -2.659, 6.578], [-7.224, 2.661, 6.578], [-7.944, -7.98, 6.578], [-6.285, -5.318, 6.372], [-8.886, 0.002, 6.372], [-2.964, 0.002, 6.372], [-12.207, -5.318, 6.372], [-4.86, -4.957, 7.326], [-7.462, 0.364, 7.326], [-1.539, 0.364, 7.326], [-10.783, -4.957, 7.326], [-10.313, -0.36, 7.323], [-4.39, -0.36, 7.323], [-13.634, -5.681, 7.323], [-7.712, -5.681, 7.323], [-8.97, -3.08, 8.087], [-3.048, -3.08, 8.087], [-5.649, 2.24, 8.087], [-6.369, -8.401, 8.087], [-6.2, -2.238, 8.085], [-8.801, 3.082, 8.085], [-9.521, -7.559, 8.085], [-12.122, -2.238, 8.085], [-9.245, -5.32, 8.95], [-3.323, -5.32, 8.95], [-5.924, 0.0, 8.95], [-0.002, 0.0, 8.95], [-7.584, -2.66, 9.0], [-1.662, -2.66, 9.0], [-4.263, 2.66, 9.0], [-4.983, -7.98, 9.0], [-7.373, -4.076, 9.915], [-9.974, 1.245, 9.915], [-4.052, 1.245, 9.915], [-13.296, -4.076, 9.915], [-7.792, -1.245, 9.915], [-1.87, -1.245, 9.915], [-11.113, -6.565, 9.915], [-5.191, -6.565, 9.915], [-10.75, -1.253, 10.6], [-4.824, -1.246, 10.614], [-7.426, 4.069, 10.608], [-8.148, -6.573, 10.608], [-4.413, -4.069, 10.612], [-7.022, 1.252, 10.608], [-7.742, -9.394, 10.619], [-10.335, -4.073, 10.61], [-6.283, -5.324, 11.502], [-8.892, 0.002, 11.496], [-2.964, -0.001, 11.51], [-12.204, -5.325, 11.498], [-10.547, -2.66, 11.513], [-4.621, -2.659, 11.52], [-7.226, 2.661, 11.52], [-7.95, -7.98, 11.522], [-9.168, -2.217, 12.439], [-3.243, -2.22, 12.451], [-5.839, 3.092, 12.444], [-6.571, -7.545, 12.45], [-6.005, -3.094, 12.44], [-8.613, 2.23, 12.442], [-9.336, -8.412, 12.445], [-11.937, -3.097, 12.427], [-7.335, -0.353, 13.195], [-1.414, -0.376, 13.226], [-10.667, -5.68, 13.224], [-4.741, -5.695, 13.209], [-7.842, -4.941, 13.192], [-10.436, 0.366, 13.208], [-4.513, 0.38, 13.233], [-13.755, -4.967, 13.2], [-7.586, -2.652, 13.879], [-1.676, -2.686, 13.9], [-4.262, 2.676, 13.901], [-4.985, -7.994, 13.884], [-9.245, -5.301, 14.153], [-3.325, -5.342, 14.155], [-5.941, 0.023, 14.156], [0.009, -0.025, 14.154], [-5.955, -1.422, 15.072], [-8.5, 3.838, 15.059], [-9.22, -6.743, 15.064], [-11.844, -1.484, 15.043], [-9.232, -3.842, 15.054], [-3.331, -3.904, 15.074], [-5.962, 1.481, 15.061], [-6.618, -9.223, 15.075], [-11.1, 3.51, 17.853], [-15.86, 7.869, 17.244], [-12.183, 6.804, 17.872], [-13.637, 1.016, 17.691], [-9.861, 0.159, 17.804], [-14.758, 4.299, 17.801], [-16.338, -1.294, 17.638], [-12.418, -2.245, 17.758], [-17.493, 2.032, 17.739], [-15.136, -4.562, 17.823], [-20.042, -0.387, 17.795], [-12.803, 4.433, 20.557], [-9.058, 3.422, 20.459], [-13.99, 7.803, 20.462], [-15.407, 1.936, 20.508], [-11.724, 1.044, 20.473], [-16.502, 5.389, 20.531], [-18.016, -0.429, 20.477], [-14.292, -1.419, 20.494], [-19.098, 3.009, 20.547], [-16.888, -3.777, 20.564], [-13.131, -4.764, 20.547], [-11.152, 3.275, 23.156], [-15.972, 7.628, 23.156], [-12.268, 6.661, 23.156], [-13.738, 0.857, 23.156], [-10.035, -0.11, 23.156], [-14.855, 4.243, 23.156], [-16.324, -1.561, 23.156], [-12.621, -2.529, 23.156], [-17.441, 1.824, 23.156], [-15.207, -4.947, 23.156], [-20.027, -0.594, 23.156], [-12.758, 4.726, 25.914], [-9.055, 3.759, 25.914], [-13.875, 8.112, 25.914], [-15.344, 2.308, 25.914], [-11.641, 1.341, 25.914], [-16.461, 5.694, 25.914], [-17.931, -0.11, 25.914], [-14.228, -1.078, 25.914], [-19.048, 3.275, 25.914], [-16.814, -3.496, 25.914], [-13.111, -4.463, 25.914]]}, "structure_relaxed_by_DFT": {"cell_angstrom": [[-8.523, 5.32, 0.0], [-6.642, -10.641, 0.0], [0.0, 0.0, 31.414]], "elements": ["O", "O", "O", "O", "O", "O", "O", "O", "Y", "Y", "Y", "Y", "V", "V", "V", "V", "O", "O", "O", "O", "O", "O", "O", "O", "O", "O", "O", "O", "O", "O", "O", "O", "Y", "Y", "Y", "Y", "V", "V", "V", "V", "O", "O", "O", "O", "O", "O", "O", "O", "O", "O", "O", "O", "O", "O", "O", "O", "Y", "Y", "Y", "Y", "V", "V", "V", "V", "O", "O", "O", "O", "O", "O", "O", "O", "O", "O", "O", "O", "O", "O", "O", "O", "Y", "Y", "Y", "Y", "V", "V", "V", "V", "O", "O", "O", "O", "O", "O", "O", "O", "Tl", "Tl", "Tl", "Tl", "Tl", "Tl", "Tl", "Tl", "Tl", "Tl", "Tl", "Tl", "Tl", "Tl", "Tl", "Tl", "Tl", "Tl", "Tl", "Tl", "Tl", "Tl", "Tl", "Tl", "Tl", "Tl", "Tl", "Tl", "Tl", "Tl", "Tl", "Tl", "Tl", "Tl", "Tl", "Tl", "Tl", "Tl", "Tl", "Tl", "Tl", "Tl", "Tl", "Tl"], "positions_angstrom": [[-6.264, -3.868, 5.5], [-8.865, 1.452, 5.5], [-2.943, 1.452, 5.5], [-12.186, -3.868, 5.5], [-8.904, -1.449, 5.501], [-2.982, -1.449, 5.501], [-12.225, -6.769, 5.501], [-6.303, -6.769, 5.501], [-10.546, -2.659, 6.578], [-4.623, -2.659, 6.578], [-7.224, 2.661, 6.578], [-7.944, -7.98, 6.578], [-6.285, -5.318, 6.372], [-8.886, 0.002, 6.372], [-2.964, 0.002, 6.372], [-12.207, -5.318, 6.372], [-4.86, -4.957, 7.326], [-7.462, 0.364, 7.326], [-1.539, 0.364, 7.326], [-10.783, -4.957, 7.326], [-10.313, -0.36, 7.323], [-4.39, -0.36, 7.323], [-13.634, -5.681, 7.323], [-7.712, -5.681, 7.323], [-8.97, -3.08, 8.087], [-3.048, -3.08, 8.087], [-5.649, 2.24, 8.087], [-6.369, -8.401, 8.087], [-6.2, -2.238, 8.085], [-8.801, 3.082, 8.085], [-9.521, -7.559, 8.085], [-12.122, -2.238, 8.085], [-9.245, -5.32, 8.95], [-3.323, -5.32, 8.95], [-5.924, 0.0, 8.95], [-0.002, 0.0, 8.95], [-7.584, -2.66, 9.0], [-1.662, -2.66, 9.0], [-4.263, 2.66, 9.0], [-4.983, -7.98, 9.0], [-7.373, -4.076, 9.915], [-9.974, 1.245, 9.915], [-4.052, 1.245, 9.915], [-13.296, -4.076, 9.915], [-7.792, -1.245, 9.915], [-1.87, -1.245, 9.915], [-11.113, -6.565, 9.915], [-5.191, -6.565, 9.915], [-10.755, -1.247, 10.554], [-4.827, -1.246, 10.561], [-7.428, 4.071, 10.56], [-8.15, -6.57, 10.559], [-4.415, -4.075, 10.559], [-7.021, 1.246, 10.562], [-7.742, -9.398, 10.567], [-10.34, -4.075, 10.556], [-6.282, -5.325, 11.507], [-8.89, 0.002, 11.505], [-2.964, -0.001, 11.513], [-12.207, -5.325, 11.504], [-10.549, -2.661, 11.476], [-4.622, -2.662, 11.481], [-7.227, 2.658, 11.487], [-7.95, -7.982, 11.486], [-9.164, -2.224, 12.399], [-3.243, -2.229, 12.414], [-5.843, 3.087, 12.416], [-6.567, -7.552, 12.414], [-6.007, -3.097, 12.405], [-8.612, 2.23, 12.413], [-9.334, -8.412, 12.416], [-11.931, -3.098, 12.404], [-7.337, -0.378, 13.138], [-1.424, -0.385, 13.161], [-10.667, -5.704, 13.149], [-4.743, -5.708, 13.149], [-7.833, -4.944, 13.143], [-10.429, 0.378, 13.153], [-4.507, 0.382, 13.166], [-13.755, -4.946, 13.14], [-7.587, -2.656, 13.87], [-1.673, -2.669, 13.899], [-4.265, 2.663, 13.904], [-4.982, -7.99, 13.885], [-9.251, -5.312, 14.077], [-3.324, -5.332, 14.086], [-5.931, 0.003, 14.085], [0.002, -0.013, 14.083], [-5.926, -1.448, 14.989], [-8.493, 3.859, 14.988], [-9.227, -6.752, 14.996], [-11.83, -1.462, 14.982], [-9.266, -3.853, 14.965], [-3.351, -3.894, 14.997], [-5.966, 1.45, 14.993], [-6.651, -9.214, 15.0], [-11.188, 3.29, 17.547], [-15.93, 7.696, 17.189], [-12.235, 6.639, 17.567], [-13.71, 0.881, 17.427], [-9.981, -0.066, 17.456], [-14.801, 4.208, 17.667], [-16.387, -1.558, 17.374], [-12.486, -2.462, 17.601], [-17.495, 1.864, 17.609], [-15.192, -4.868, 17.668], [-20.032, -0.546, 17.492], [-12.7, 4.618, 20.19], [-9.062, 3.579, 20.142], [-13.926, 7.958, 20.088], [-15.34, 2.102, 20.195], [-11.664, 1.207, 20.104], [-16.505, 5.582, 20.147], [-17.972, -0.28, 20.128], [-14.256, -1.228, 20.121], [-19.043, 3.204, 20.202], [-16.844, -3.583, 20.195], [-13.068, -4.616, 20.198], [-11.123, 3.311, 22.653], [-15.943, 7.664, 22.653], [-12.24, 6.697, 22.653], [-13.71, 0.893, 22.653], [-10.006, -0.074, 22.653], [-14.826, 4.278, 22.653], [-16.296, -1.526, 22.653], [-12.593, -2.493, 22.653], [-17.413, 1.86, 22.653], [-15.179, -4.911, 22.653], [-19.999, -0.558, 22.653], [-12.73, 4.762, 25.411], [-9.027, 3.795, 25.411], [-13.847, 8.148, 25.411], [-15.316, 2.344, 25.411], [-11.613, 1.376, 25.411], [-16.433, 5.73, 25.411], [-17.903, -0.074, 25.411], [-14.2, -1.042, 25.411], [-19.02, 3.311, 25.411], [-16.786, -3.46, 25.411], [-13.083, -4.428, 25.411]]}, "run_times": ["search of a film's placings with PET-MAD (140 atoms): 164 s on 16 vCPUs (AMD EPYC).", "r²SCAN+rVV10 relaxation of a slab, 5 runs (44 to 140 atoms): 57 to 411 s each on 16 vCPUs (AMD EPYC).", "r²SCAN+rVV10 levels of a slab (140 atoms): 100 s on 16 vCPUs (AMD EPYC)."]}